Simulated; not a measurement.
{"material": "amorphous Ta₀.₉Al₀.₁O₂.₄ on 4H-SiC", "family": "amorphous insulators on GaN and silicon carbide", "design": {"channel": "4H-SiC", "host": "Ta", "guest": "Al", "share": 0.1, "nitrogen": 0}, "what": "one periodic stack of amorphous Ta₀.₉Al₀.₁O₂.₄ and 4H-SiC(0001), with two interfaces", "formula": "Al3Ta25C120H24O79Si120", "method": "Quenched from the melt with the learned potential PET-MAD, and partly relaxed in r²SCAN with the channel's inner planes held. The barriers use this stack's line-up, HSE06 edges for the channel, and dielectric-dependent PBE0 edges for the vibrating glass. The channel is two mirrored halves, whose backs are capped with hydrogen and face each other across a gap.", "check_against_measurements": {"summary": "Barriers for holes were compared with 18 photoemission values from three groups, mostly of simple oxides on GaN. A change of insulator within one group's values was 0.63 eV off, against 1.03 eV for predicting no change, but among the metal oxides alone it was hardly better than predicting no change. Barriers for electrons failed the same check (1.6 eV off, no better than no change), and oxynitrides, the interface's own dipole and the other properties are unchecked.", "properties": {"barrier for holes": {"bar": "missed, with an error in a change of 0.63 eV, where 0.5 was allowed and predicting no change gives 1.03", "least_change_taken_as_resolved": "0.65 eV"}}, "failed": {"barrier for electrons": "an error in a change of 1.63 eV, against a bar of 0.50 and 1.60 for predicting no change"}}, "caveats": ["The hybrid's gaps of these glasses can miss those of real films by about 2 eV either way. Silica's is 9.9 eV against a measured 8.9 (Afanas'ev and Stesmans, 2000), and MgO's barriers on GaN are 2.3 eV for holes and 0.1 for electrons, against a measured 1.2 and 2.8 (Supardan and colleagues, 2019)."], "caution": "Some of these results are doubtful; see the notes after them.", "quench_ps": 13.8, "barriers_ev": {"electrons": 0.236, "holes": 2.372}, "r2scan_gap_at_one_k_point_ev": 2.291, "largest_force_left_ev_angstrom": 0.119, "structure_from_learned_potential": {"lattice_angstrom": [[9.228, 5.328, 0.0], [-9.228, 5.328, 0.0], [0.0, 0.0, 45.15]], "sites_fractional": [["Si", 0.0059, 0.5119, 0.6089], ["Si", 0.1704, 0.8375, 0.6047], ["Si", 0.9976, 0.9959, 0.608], ["Si", 0.1684, 0.3334, 0.6081], ["Si", 0.336, 0.6702, 0.607], ["Si", 0.3335, 0.1685, 0.6072], ["Si", 0.4974, 0.4974, 0.6088], ["Si", 0.6639, 0.8335, 0.6082], ["Si", 0.5015, 0.001, 0.6065], ["Si", 0.668, 0.3365, 0.605], ["Si", 0.8315, 0.6695, 0.6071], ["Si", 0.8351, 0.1704, 0.6081], ["C", 0.1701, 0.6696, 0.5924], ["C", 0.3368, 0.0047, 0.5926], ["C", 0.1637, 0.1647, 0.5937], ["C", 0.3335, 0.5006, 0.5938], ["C", 0.5014, 0.8348, 0.5924], ["C", 0.5, 0.3349, 0.5927], ["C", 0.6636, 0.6662, 0.5941], ["C", 0.8329, 0.0012, 0.5944], ["C", 0.669, 0.1691, 0.5931], ["C", 0.8365, 0.5048, 0.5935], ["C", 0.9991, 0.833, 0.5926], ["C", 0.0024, 0.3392, 0.5952], ["Si", 0.1671, 0.6665, 0.5511], ["Si", 0.3342, 0.0012, 0.5511], ["Si", 0.1657, 0.166, 0.5517], ["Si", 0.3335, 0.5001, 0.5518], ["Si", 0.5003, 0.8333, 0.5512], ["Si", 0.4997, 0.3338, 0.5512], ["Si", 0.6655, 0.6663, 0.5518], ["Si", 0.8331, 0.0002, 0.5519], ["Si", 0.6671, 0.1667, 0.5513], ["Si", 0.8345, 0.5014, 0.5514], ["Si", 0.9994, 0.8333, 0.5511], ["Si", 0.0006, 0.3348, 0.5522], ["C", 0.1667, 0.5, 0.5374], ["C", 0.3333, 0.8333, 0.5374], ["C", 0.1667, 1.0, 0.5374], ["C", 0.3333, 0.3333, 0.5374], ["C", 0.5, 0.6667, 0.5374], ["C", 0.5, 0.1667, 0.5374], ["C", 0.6667, 0.5, 0.5374], ["C", 0.8333, 0.8333, 0.5374], ["C", 0.6667, 1.0, 0.5374], ["C", 0.8333, 0.3333, 0.5374], ["C", 0.0, 0.6667, 0.5374], ["C", 0.0, 0.1667, 0.5374], ["Si", 0.1667, 0.5, 0.4954], ["Si", 0.3333, 0.8333, 0.4954], ["Si", 0.1667, 1.0, 0.4954], ["Si", 0.3333, 0.3333, 0.4954], ["Si", 0.5, 0.6667, 0.4954], ["Si", 0.5, 0.1667, 0.4954], ["Si", 0.6667, 0.5, 0.4954], ["Si", 0.8333, 0.8333, 0.4954], ["Si", 0.6667, 1.0, 0.4954], ["Si", 0.8333, 0.3333, 0.4954], ["Si", 0.0, 0.6667, 0.4954], ["Si", 0.0, 0.1667, 0.4954], ["C", 0.1667, 0.6667, 0.4815], ["C", 0.3333, 0.0, 0.4815], ["C", 0.1667, 0.1667, 0.4815], ["C", 0.3333, 0.5, 0.4815], ["C", 0.5, 0.8333, 0.4815], ["C", 0.5, 0.3333, 0.4815], ["C", 0.6667, 0.6667, 0.4815], ["C", 0.8333, 0.0, 0.4815], ["C", 0.6667, 0.1667, 0.4815], ["C", 0.8333, 0.5, 0.4815], ["C", 0.0, 0.8333, 0.4815], ["C", 0.0, 0.3333, 0.4815], ["Si", 0.1667, 0.6667, 0.4396], ["Si", 0.3333, 0.0, 0.4396], ["Si", 0.1667, 0.1667, 0.4396], ["Si", 0.3333, 0.5, 0.4396], ["Si", 0.5, 0.8333, 0.4396], ["Si", 0.5, 0.3333, 0.4396], ["Si", 0.6667, 0.6667, 0.4396], ["Si", 0.8333, 0.0, 0.4396], ["Si", 0.6667, 0.1667, 0.4396], ["Si", 0.8333, 0.5, 0.4396], ["Si", 0.0, 0.8333, 0.4396], ["Si", 0.0, 0.3333, 0.4396], ["C", 1.0, 0.5, 0.4258], ["C", 0.1667, 0.8333, 0.4258], ["C", 0.0, 0.0, 0.4258], ["C", 0.1667, 0.3333, 0.4258], ["C", 0.3333, 0.6667, 0.4258], ["C", 0.3333, 0.1667, 0.4258], ["C", 0.5, 0.5, 0.4258], ["C", 0.6667, 0.8333, 0.4258], ["C", 0.5, 1.0, 0.4258], ["C", 0.6667, 0.3333, 0.4258], ["C", 0.8333, 0.6667, 0.4258], ["C", 0.8333, 0.1667, 0.4258], ["Si", 1.0, 0.5, 0.3839], ["Si", 0.1667, 0.8333, 0.3839], ["Si", 0.0, 0.0, 0.3839], ["Si", 0.1667, 0.3333, 0.3839], ["Si", 0.3333, 0.6667, 0.3839], ["Si", 0.3333, 0.1667, 0.3839], ["Si", 0.5, 0.5, 0.3839], ["Si", 0.6667, 0.8333, 0.3839], ["Si", 0.5, 1.0, 0.3839], ["Si", 0.6667, 0.3333, 0.3839], ["Si", 0.8333, 0.6667, 0.3839], ["Si", 0.8333, 0.1667, 0.3839], ["C", 0.1667, 0.6667, 0.3699], ["C", 0.3333, 0.0, 0.3699], ["C", 0.1667, 0.1667, 0.3699], ["C", 0.3333, 0.5, 0.3699], ["C", 0.5, 0.8333, 0.3699], ["C", 0.5, 0.3333, 0.3699], ["C", 0.6667, 0.6667, 0.3699], ["C", 0.8333, 0.0, 0.3699], ["C", 0.6667, 0.1667, 0.3699], ["C", 0.8333, 0.5, 0.3699], ["C", 0.0, 0.8333, 0.3699], ["C", 0.0, 0.3333, 0.3699], ["H", 0.1667, 0.6667, 0.3462], ["H", 0.3333, 0.0, 0.3462], ["H", 0.1667, 0.1667, 0.3462], ["H", 0.3333, 0.5, 0.3462], ["H", 0.5, 0.8333, 0.3462], ["H", 0.5, 0.3333, 0.3462], ["H", 0.6667, 0.6667, 0.3462], ["H", 0.8333, 0.0, 0.3462], ["H", 0.6667, 0.1667, 0.3462], ["H", 0.8333, 0.5, 0.3462], ["H", 0.0, 0.8333, 0.3462], ["H", 0.0, 0.3333, 0.3462], ["Si", 0.0009, 0.5072, 0.9991], ["Si", 0.1634, 0.8355, 0.0004], ["Si", 0.0028, 0.0071, 0.0022], ["Si", 0.1759, 0.3348, 0.9961], ["Si", 0.3283, 0.6704, 0.9981], ["Si", 0.3339, 0.1686, 0.0009], ["Si", 0.5041, 0.5052, 0.9988], ["Si", 0.6622, 0.8328, 0.9994], ["Si", 0.5019, 0.0058, 0.0007], ["Si", 0.6667, 0.3377, 0.0013], ["Si", 0.8362, 0.6771, 0.0006], ["Si", 0.834, 0.17, 0.9995], ["C", 0.1659, 0.6704, 0.0143], ["C", 0.3328, 0.0011, 0.0137], ["C", 0.1696, 0.1721, 0.0146], ["C", 0.3352, 0.5051, 0.0116], ["C", 0.4967, 0.8353, 0.013], ["C", 0.5001, 0.3371, 0.014], ["C", 0.6674, 0.67, 0.0143], ["C", 0.831, 0.0022, 0.0133], ["C", 0.6693, 0.1713, 0.0147], ["C", 0.8338, 0.5061, 0.0134], ["C", 0.0016, 0.8392, 0.0152], ["C", 0.0049, 0.3372, 0.0109], ["Si", 0.1668, 0.6673, 0.0557], ["Si", 0.333, 0.9998, 0.0557], ["Si", 0.1674, 0.1683, 0.0559], ["Si", 0.3333, 0.5008, 0.0546], ["Si", 0.4989, 0.8331, 0.0553], ["Si", 0.4999, 0.3343, 0.0558], ["Si", 0.6666, 0.667, 0.0557], ["Si", 0.8324, 0.0003, 0.0556], ["Si", 0.6674, 0.1673, 0.0561], ["Si", 0.8335, 0.5012, 0.0556], ["Si", 0.0004, 0.8341, 0.0563], ["Si", 0.0016, 0.3341, 0.0545], ["C", 0.1667, 0.5, 0.0696], ["C", 0.3333, 0.8333, 0.0696], ["C", 0.1667, 1.0, 0.0696], ["C", 0.3333, 0.3333, 0.0696], ["C", 0.5, 0.6667, 0.0696], ["C", 0.5, 0.1667, 0.0696], ["C", 0.6667, 0.5, 0.0696], ["C", 0.8333, 0.8333, 0.0696], ["C", 0.6667, 1.0, 0.0696], ["C", 0.8333, 0.3333, 0.0696], ["C", 0.0, 0.6667, 0.0696], ["C", 0.0, 0.1667, 0.0696], ["Si", 0.1667, 0.5, 0.1115], ["Si", 0.3333, 0.8333, 0.1115], ["Si", 0.1667, 1.0, 0.1115], ["Si", 0.3333, 0.3333, 0.1115], ["Si", 0.5, 0.6667, 0.1115], ["Si", 0.5, 0.1667, 0.1115], ["Si", 0.6667, 0.5, 0.1115], ["Si", 0.8333, 0.8333, 0.1115], ["Si", 0.6667, 1.0, 0.1115], ["Si", 0.8333, 0.3333, 0.1115], ["Si", 0.0, 0.6667, 0.1115], ["Si", 0.0, 0.1667, 0.1115], ["C", 0.1667, 0.6667, 0.1255], ["C", 0.3333, 0.0, 0.1255], ["C", 0.1667, 0.1667, 0.1255], ["C", 0.3333, 0.5, 0.1255], ["C", 0.5, 0.8333, 0.1255], ["C", 0.5, 0.3333, 0.1255], ["C", 0.6667, 0.6667, 0.1255], ["C", 0.8333, 0.0, 0.1255], ["C", 0.6667, 0.1667, 0.1255], ["C", 0.8333, 0.5, 0.1255], ["C", 0.0, 0.8333, 0.1255], ["C", 0.0, 0.3333, 0.1255], ["Si", 0.1667, 0.6667, 0.1673], ["Si", 0.3333, 0.0, 0.1673], ["Si", 0.1667, 0.1667, 0.1673], ["Si", 0.3333, 0.5, 0.1673], ["Si", 0.5, 0.8333, 0.1673], ["Si", 0.5, 0.3333, 0.1673], ["Si", 0.6667, 0.6667, 0.1673], ["Si", 0.8333, 0.0, 0.1673], ["Si", 0.6667, 0.1667, 0.1673], ["Si", 0.8333, 0.5, 0.1673], ["Si", 0.0, 0.8333, 0.1673], ["Si", 0.0, 0.3333, 0.1673], ["C", 1.0, 0.5, 0.1811], ["C", 0.1667, 0.8333, 0.1811], ["C", 0.0, 0.0, 0.1811], ["C", 0.1667, 0.3333, 0.1811], ["C", 0.3333, 0.6667, 0.1811], ["C", 0.3333, 0.1667, 0.1811], ["C", 0.5, 0.5, 0.1811], ["C", 0.6667, 0.8333, 0.1811], ["C", 0.5, 1.0, 0.1811], ["C", 0.6667, 0.3333, 0.1811], ["C", 0.8333, 0.6667, 0.1811], ["C", 0.8333, 0.1667, 0.1811], ["Si", 1.0, 0.5, 0.2231], ["Si", 0.1667, 0.8333, 0.2231], ["Si", 0.0, 0.0, 0.2231], ["Si", 0.1667, 0.3333, 0.2231], ["Si", 0.3333, 0.6667, 0.2231], ["Si", 0.3333, 0.1667, 0.2231], ["Si", 0.5, 0.5, 0.2231], ["Si", 0.6667, 0.8333, 0.2231], ["Si", 0.5, 1.0, 0.2231], ["Si", 0.6667, 0.3333, 0.2231], ["Si", 0.8333, 0.6667, 0.2231], ["Si", 0.8333, 0.1667, 0.2231], ["C", 0.1667, 0.6667, 0.237], ["C", 0.3333, 0.0, 0.237], ["C", 0.1667, 0.1667, 0.237], ["C", 0.3333, 0.5, 0.237], ["C", 0.5, 0.8333, 0.237], ["C", 0.5, 0.3333, 0.237], ["C", 0.6667, 0.6667, 0.237], ["C", 0.8333, 0.0, 0.237], ["C", 0.6667, 0.1667, 0.237], ["C", 0.8333, 0.5, 0.237], ["C", 0.0, 0.8333, 0.237], ["C", 0.0, 0.3333, 0.237], ["H", 0.1667, 0.6667, 0.2607], ["H", 0.3333, 0.0, 0.2607], ["H", 0.1667, 0.1667, 0.2607], ["H", 0.3333, 0.5, 0.2607], ["H", 0.5, 0.8333, 0.2607], ["H", 0.5, 0.3333, 0.2607], ["H", 0.6667, 0.6667, 0.2607], ["H", 0.8333, 0.0, 0.2607], ["H", 0.6667, 0.1667, 0.2607], ["H", 0.8333, 0.5, 0.2607], ["H", 0.0, 0.8333, 0.2607], ["H", 0.0, 0.3333, 0.2607], ["O", 0.4749, 0.7803, 0.7993], ["Ta", 0.841, 0.2328, 0.8227], ["Ta", 0.9989, 0.0304, 0.8292], ["Ta", 0.3243, 0.3211, 0.6705], ["O", 0.2802, 0.6563, 0.7473], ["Ta", 0.2017, 0.9256, 0.8823], ["O", 0.5192, 0.5134, 0.9627], ["O", 0.6554, 0.6326, 0.8218], ["O", 0.5298, 0.911, 0.745], ["O", 0.0086, 0.7555, 0.9086], ["O", 0.0353, 0.9247, 0.8015], ["O", 0.214, 0.1457, 0.6961], ["O", 0.0879, 0.3619, 0.7534], ["O", 0.8406, 0.1784, 0.6444], ["O", 0.4897, 0.3165, 0.6929], ["O", 0.9455, 0.4288, 0.8165], ["O", 0.1855, 0.3284, 0.6442], ["O", 0.3181, 0.8155, 0.6883], ["O", 0.5188, 0.0296, 0.9645], ["Ta", 0.3782, 0.8341, 0.77], ["O", 0.7532, 0.9053, 0.7665], ["O", 0.7545, 0.3377, 0.9086], ["O", 0.8107, 0.8602, 0.9188], ["O", 0.3131, 0.4496, 0.7012], ["Ta", 0.5711, 0.2179, 0.8798], ["O", 0.979, 0.9649, 0.6441], ["Ta", 0.675, 0.389, 0.6808], ["Ta", 0.699, 0.9085, 0.7248], ["O", 0.9346, 0.1552, 0.7971], ["O", 0.4026, 0.4419, 0.8513], ["O", 0.0083, 0.0141, 0.9662], ["O", 0.156, 0.726, 0.7967], ["Ta", 0.8509, 0.1786, 0.6865], ["O", 0.0354, 0.3148, 0.6956], ["O", 0.007, 0.5327, 0.9637], ["O", 0.077, 0.5706, 0.7043], ["Ta", 0.6702, 0.1824, 0.9423], ["Ta", 0.2817, 0.2358, 0.9303], ["O", 0.6412, 0.813, 0.964], ["O", 0.8218, 0.6784, 0.6437], ["O", 0.3461, 0.6848, 0.6432], ["Ta", 0.7377, 0.5995, 0.7429], ["O", 0.2033, 0.3001, 0.8968], ["Ta", 0.0929, 0.6171, 0.8334], ["Ta", 0.9654, 0.8702, 0.9369], ["O", 0.2028, 0.3227, 0.9604], ["O", 0.7643, 0.5711, 0.6989], ["Ta", 0.4959, 0.843, 0.6698], ["O", 0.1569, 0.035, 0.9176], ["Ta", 0.8552, 0.5392, 0.8945], ["O", 0.6648, 0.3289, 0.9648], ["O", 0.0705, 0.0925, 0.7513], ["O", 0.0286, 0.8085, 0.6889], ["Ta", 0.6237, 0.6714, 0.9336], ["Ta", 0.6533, 0.7781, 0.799], ["Ta", 0.8714, 0.8237, 0.6743], ["O", 0.2754, 0.8442, 0.9112], ["Ta", 0.5504, 0.2336, 0.7794], ["O", 0.0517, 0.957, 0.862], ["Ta", 0.2182, 0.0821, 0.7343], ["O", 0.4865, 0.646, 0.9096], ["O", 0.2998, 0.6735, 0.9615], ["O", 0.9042, 0.679, 0.7645], ["O", 0.5314, 0.3238, 0.8118], ["O", 0.6575, 0.4204, 0.8661], ["O", 0.4233, 0.0233, 0.7848], ["O", 0.1758, 0.8397, 0.6402], ["O", 0.7654, 0.298, 0.6969], ["O", 0.1424, 0.8255, 0.9636], ["O", 0.3325, 0.1819, 0.6428], ["Al", 0.0693, 0.8131, 0.7783], ["O", 0.8179, 0.1678, 0.9623], ["O", 0.8296, 0.1231, 0.732], ["O", 0.6749, 0.3478, 0.6411], ["O", 0.2008, 0.7972, 0.8541], ["O", 0.6826, 0.1864, 0.8505], ["O", 0.8555, 0.9907, 0.6893], ["O", 0.1872, 0.5209, 0.8475], ["O", 0.021, 0.5483, 0.6449], ["O", 0.9313, 0.5985, 0.8553], ["O", 0.5075, 0.9917, 0.6422], ["O", 0.7293, 0.5854, 0.9133], ["O", 0.373, 0.0876, 0.8683], ["Ta", 0.157, 0.6824, 0.9368], ["Ta", 0.1282, 0.7125, 0.6733], ["O", 0.6534, 0.8281, 0.6447], ["O", 0.848, 0.7121, 0.9646], ["O", 0.4504, 0.2756, 0.9113], ["O", 0.7921, 0.7866, 0.7188], ["Ta", 0.1785, 0.4854, 0.7222], ["Al", 0.566, 0.4637, 0.838], ["Al", 0.9668, 0.1763, 0.759], ["O", 0.7843, 0.9207, 0.8266], ["O", 0.6375, 0.0133, 0.6924], ["O", 0.6106, 0.6326, 0.7648], ["O", 0.9708, 0.214, 0.8511], ["Ta", 0.2063, 0.3516, 0.8574], ["O", 0.1833, 0.2085, 0.8292], ["O", 0.6626, 0.3991, 0.7523], ["O", 0.037, 0.5435, 0.9074], ["O", 0.3859, 0.2095, 0.7529], ["O", 0.7087, 0.2074, 0.7898], ["O", 0.5468, 0.7534, 0.7008], ["O", 0.4822, 0.4746, 0.6451], ["O", 0.1928, 0.8992, 0.7485], ["O", 0.3349, 0.1688, 0.9651], ["O", 0.5734, 0.0816, 0.9073]]}, "structure_after_r2scan": {"lattice_angstrom": [[9.228, 5.328, 0.0], [-9.228, 5.328, 0.0], [0.0, 0.0, 45.15]], "sites_fractional": [["Si", 0.0038, 0.5067, 0.6081], ["Si", 0.1681, 0.8344, 0.6046], ["Si", 0.998, 0.9934, 0.6077], ["Si", 0.168, 0.3302, 0.6081], ["Si", 0.3304, 0.6675, 0.6071], ["Si", 0.3336, 0.1651, 0.6063], ["Si", 0.4967, 0.4947, 0.6085], ["Si", 0.6605, 0.8295, 0.6072], ["Si", 0.5006, 0.9988, 0.6067], ["Si", 0.668, 0.334, 0.605], ["Si", 0.8309, 0.6666, 0.6068], ["Si", 0.8345, 0.1663, 0.6081], ["C", 0.1672, 0.6669, 0.592], ["C", 0.3356, 0.0012, 0.5925], ["C", 0.1637, 0.1625, 0.5936], ["C", 0.3325, 0.4996, 0.5943], ["C", 0.4977, 0.8315, 0.5924], ["C", 0.5001, 0.3326, 0.5926], ["C", 0.6631, 0.6635, 0.594], ["C", 0.8319, 0.9976, 0.5945], ["C", 0.6685, 0.1664, 0.5934], ["C", 0.8352, 0.5021, 0.5933], ["C", 0.9981, 0.8306, 0.5925], ["C", 0.0016, 0.3351, 0.5952], ["Si", 0.1668, 0.6662, 0.5508], ["Si", 0.3341, 0.0005, 0.551], ["Si", 0.1656, 0.1655, 0.5516], ["Si", 0.3333, 0.5001, 0.5519], ["Si", 0.4992, 0.8326, 0.5511], ["Si", 0.4998, 0.3334, 0.5511], ["Si", 0.6654, 0.6656, 0.5517], ["Si", 0.8331, 0.9996, 0.5519], ["Si", 0.667, 0.1662, 0.5513], ["Si", 0.8343, 0.501, 0.5513], ["Si", 0.9992, 0.8327, 0.551], ["Si", 0.0006, 0.3339, 0.5521], ["C", 0.1667, 0.5, 0.5374], ["C", 0.3333, 0.8333, 0.5374], ["C", 0.1667, 1.0, 0.5374], ["C", 0.3333, 0.3333, 0.5374], ["C", 0.5, 0.6667, 0.5374], ["C", 0.5, 0.1667, 0.5374], ["C", 0.6667, 0.5, 0.5374], ["C", 0.8333, 0.8333, 0.5374], ["C", 0.6667, 1.0, 0.5374], ["C", 0.8333, 0.3333, 0.5374], ["C", 0.0, 0.6667, 0.5374], ["C", 0.0, 0.1667, 0.5374], ["Si", 0.1667, 0.5, 0.4954], ["Si", 0.3333, 0.8333, 0.4954], ["Si", 0.1667, 1.0, 0.4954], ["Si", 0.3333, 0.3333, 0.4954], ["Si", 0.5, 0.6667, 0.4954], ["Si", 0.5, 0.1667, 0.4954], ["Si", 0.6667, 0.5, 0.4954], ["Si", 0.8333, 0.8333, 0.4954], ["Si", 0.6667, 1.0, 0.4954], ["Si", 0.8333, 0.3333, 0.4954], ["Si", 0.0, 0.6667, 0.4954], ["Si", 0.0, 0.1667, 0.4954], ["C", 0.1667, 0.6667, 0.4815], ["C", 0.3333, 0.0, 0.4815], ["C", 0.1667, 0.1667, 0.4815], ["C", 0.3333, 0.5, 0.4815], ["C", 0.5, 0.8333, 0.4815], ["C", 0.5, 0.3333, 0.4815], ["C", 0.6667, 0.6667, 0.4815], ["C", 0.8333, 0.0, 0.4815], ["C", 0.6667, 0.1667, 0.4815], ["C", 0.8333, 0.5, 0.4815], ["C", 0.0, 0.8333, 0.4815], ["C", 0.0, 0.3333, 0.4815], ["Si", 0.1667, 0.6667, 0.4396], ["Si", 0.3333, 0.0, 0.4396], ["Si", 0.1667, 0.1667, 0.4396], ["Si", 0.3333, 0.5, 0.4396], ["Si", 0.5, 0.8333, 0.4396], ["Si", 0.5, 0.3333, 0.4396], ["Si", 0.6667, 0.6667, 0.4396], ["Si", 0.8333, 0.0, 0.4396], ["Si", 0.6667, 0.1667, 0.4396], ["Si", 0.8333, 0.5, 0.4396], ["Si", 0.0, 0.8333, 0.4396], ["Si", 0.0, 0.3333, 0.4396], ["C", 1.0, 0.5, 0.4258], ["C", 0.1667, 0.8333, 0.4258], ["C", 0.0, 0.0, 0.4258], ["C", 0.1667, 0.3333, 0.4258], ["C", 0.3333, 0.6667, 0.4258], ["C", 0.3333, 0.1667, 0.4258], ["C", 0.5, 0.5, 0.4258], ["C", 0.6667, 0.8333, 0.4258], ["C", 0.5, 1.0, 0.4258], ["C", 0.6667, 0.3333, 0.4258], ["C", 0.8333, 0.6667, 0.4258], ["C", 0.8333, 0.1667, 0.4258], ["Si", 1.0, 0.5, 0.3839], ["Si", 0.1667, 0.8333, 0.3839], ["Si", 0.0, 0.0, 0.3839], ["Si", 0.1667, 0.3333, 0.3839], ["Si", 0.3333, 0.6667, 0.3839], ["Si", 0.3333, 0.1667, 0.3839], ["Si", 0.5, 0.5, 0.3839], ["Si", 0.6667, 0.8333, 0.3839], ["Si", 0.5, 1.0, 0.3839], ["Si", 0.6667, 0.3333, 0.3839], ["Si", 0.8333, 0.6667, 0.3839], ["Si", 0.8333, 0.1667, 0.3839], ["C", 0.1667, 0.6667, 0.3699], ["C", 0.3333, 0.0, 0.3699], ["C", 0.1667, 0.1667, 0.3699], ["C", 0.3333, 0.5, 0.3699], ["C", 0.5, 0.8333, 0.3699], ["C", 0.5, 0.3333, 0.3699], ["C", 0.6667, 0.6667, 0.3699], ["C", 0.8333, 0.0, 0.3699], ["C", 0.6667, 0.1667, 0.3699], ["C", 0.8333, 0.5, 0.3699], ["C", 0.0, 0.8333, 0.3699], ["C", 0.0, 0.3333, 0.3699], ["H", 0.1667, 0.6667, 0.3462], ["H", 0.3333, 0.0, 0.3462], ["H", 0.1667, 0.1667, 0.3462], ["H", 0.3333, 0.5, 0.3462], ["H", 0.5, 0.8333, 0.3462], ["H", 0.5, 0.3333, 0.3462], ["H", 0.6667, 0.6667, 0.3462], ["H", 0.8333, 0.0, 0.3462], ["H", 0.6667, 0.1667, 0.3462], ["H", 0.8333, 0.5, 0.3462], ["H", 0.0, 0.8333, 0.3462], ["H", 0.0, 0.3333, 0.3462], ["Si", 0.9996, 0.5027, 0.9996], ["Si", 0.1626, 0.8312, 0.0005], ["Si", 0.0023, 0.0035, 0.0019], ["Si", 0.1755, 0.331, 0.996], ["Si", 0.328, 0.6661, 0.9985], ["Si", 0.3328, 0.1646, 0.0012], ["Si", 0.5037, 0.5017, 0.9989], ["Si", 0.6619, 0.8292, 0.9992], ["Si", 0.5005, 0.0015, 0.0011], ["Si", 0.6656, 0.3337, 0.0011], ["Si", 0.8346, 0.6723, 0.0009], ["Si", 0.8336, 0.1665, 0.9998], ["C", 0.1652, 0.6668, 0.0144], ["C", 0.3317, 0.9973, 0.0138], ["C", 0.1684, 0.1682, 0.0146], ["C", 0.3348, 0.5016, 0.0117], ["C", 0.4968, 0.8321, 0.013], ["C", 0.4995, 0.3337, 0.0139], ["C", 0.6667, 0.6669, 0.0143], ["C", 0.831, 0.9989, 0.0131], ["C", 0.6685, 0.168, 0.0148], ["C", 0.8326, 0.502, 0.0134], ["C", 0.0008, 0.8357, 0.015], ["C", 0.0043, 0.334, 0.0109], ["Si", 0.1667, 0.6668, 0.0558], ["Si", 0.3326, 0.9989, 0.0558], ["Si", 0.1671, 0.1676, 0.0559], ["Si", 0.3332, 0.5001, 0.0546], ["Si", 0.4989, 0.8325, 0.0553], ["Si", 0.4999, 0.3338, 0.0557], ["Si", 0.6664, 0.6665, 0.0558], ["Si", 0.8324, 0.9995, 0.0555], ["Si", 0.6672, 0.1669, 0.0561], ["Si", 0.8331, 0.5005, 0.0556], ["Si", 0.0003, 0.8336, 0.0563], ["Si", 0.0015, 0.3334, 0.0546], ["C", 0.1667, 0.5, 0.0696], ["C", 0.3333, 0.8333, 0.0696], ["C", 0.1667, 1.0, 0.0696], ["C", 0.3333, 0.3333, 0.0696], ["C", 0.5, 0.6667, 0.0696], ["C", 0.5, 0.1667, 0.0696], ["C", 0.6667, 0.5, 0.0696], ["C", 0.8333, 0.8333, 0.0696], ["C", 0.6667, 1.0, 0.0696], ["C", 0.8333, 0.3333, 0.0696], ["C", 0.0, 0.6667, 0.0696], ["C", 0.0, 0.1667, 0.0696], ["Si", 0.1667, 0.5, 0.1115], ["Si", 0.3333, 0.8333, 0.1115], ["Si", 0.1667, 1.0, 0.1115], ["Si", 0.3333, 0.3333, 0.1115], ["Si", 0.5, 0.6667, 0.1115], ["Si", 0.5, 0.1667, 0.1115], ["Si", 0.6667, 0.5, 0.1115], ["Si", 0.8333, 0.8333, 0.1115], ["Si", 0.6667, 1.0, 0.1115], ["Si", 0.8333, 0.3333, 0.1115], ["Si", 0.0, 0.6667, 0.1115], ["Si", 0.0, 0.1667, 0.1115], ["C", 0.1667, 0.6667, 0.1255], ["C", 0.3333, 0.0, 0.1255], ["C", 0.1667, 0.1667, 0.1255], ["C", 0.3333, 0.5, 0.1255], ["C", 0.5, 0.8333, 0.1255], ["C", 0.5, 0.3333, 0.1255], ["C", 0.6667, 0.6667, 0.1255], ["C", 0.8333, 0.0, 0.1255], ["C", 0.6667, 0.1667, 0.1255], ["C", 0.8333, 0.5, 0.1255], ["C", 0.0, 0.8333, 0.1255], ["C", 0.0, 0.3333, 0.1255], ["Si", 0.1667, 0.6667, 0.1673], ["Si", 0.3333, 0.0, 0.1673], ["Si", 0.1667, 0.1667, 0.1673], ["Si", 0.3333, 0.5, 0.1673], ["Si", 0.5, 0.8333, 0.1673], ["Si", 0.5, 0.3333, 0.1673], ["Si", 0.6667, 0.6667, 0.1673], ["Si", 0.8333, 0.0, 0.1673], ["Si", 0.6667, 0.1667, 0.1673], ["Si", 0.8333, 0.5, 0.1673], ["Si", 0.0, 0.8333, 0.1673], ["Si", 0.0, 0.3333, 0.1673], ["C", 1.0, 0.5, 0.1811], ["C", 0.1667, 0.8333, 0.1811], ["C", 0.0, 0.0, 0.1811], ["C", 0.1667, 0.3333, 0.1811], ["C", 0.3333, 0.6667, 0.1811], ["C", 0.3333, 0.1667, 0.1811], ["C", 0.5, 0.5, 0.1811], ["C", 0.6667, 0.8333, 0.1811], ["C", 0.5, 1.0, 0.1811], ["C", 0.6667, 0.3333, 0.1811], ["C", 0.8333, 0.6667, 0.1811], ["C", 0.8333, 0.1667, 0.1811], ["Si", 1.0, 0.5, 0.2231], ["Si", 0.1667, 0.8333, 0.2231], ["Si", 0.0, 0.0, 0.2231], ["Si", 0.1667, 0.3333, 0.2231], ["Si", 0.3333, 0.6667, 0.2231], ["Si", 0.3333, 0.1667, 0.2231], ["Si", 0.5, 0.5, 0.2231], ["Si", 0.6667, 0.8333, 0.2231], ["Si", 0.5, 1.0, 0.2231], ["Si", 0.6667, 0.3333, 0.2231], ["Si", 0.8333, 0.6667, 0.2231], ["Si", 0.8333, 0.1667, 0.2231], ["C", 0.1667, 0.6667, 0.237], ["C", 0.3333, 0.0, 0.237], ["C", 0.1667, 0.1667, 0.237], ["C", 0.3333, 0.5, 0.237], ["C", 0.5, 0.8333, 0.237], ["C", 0.5, 0.3333, 0.237], ["C", 0.6667, 0.6667, 0.237], ["C", 0.8333, 0.0, 0.237], ["C", 0.6667, 0.1667, 0.237], ["C", 0.8333, 0.5, 0.237], ["C", 0.0, 0.8333, 0.237], ["C", 0.0, 0.3333, 0.237], ["H", 0.1667, 0.6667, 0.2607], ["H", 0.3333, 0.0, 0.2607], ["H", 0.1667, 0.1667, 0.2607], ["H", 0.3333, 0.5, 0.2607], ["H", 0.5, 0.8333, 0.2607], ["H", 0.5, 0.3333, 0.2607], ["H", 0.6667, 0.6667, 0.2607], ["H", 0.8333, 0.0, 0.2607], ["H", 0.6667, 0.1667, 0.2607], ["H", 0.8333, 0.5, 0.2607], ["H", 0.0, 0.8333, 0.2607], ["H", 0.0, 0.3333, 0.2607], ["O", 0.4744, 0.757, 0.7982], ["Ta", 0.841, 0.2058, 0.8217], ["Ta", 0.9978, 0.0036, 0.8291], ["Ta", 0.328, 0.3116, 0.6695], ["O", 0.2821, 0.6369, 0.7476], ["Ta", 0.2029, 0.9067, 0.8828], ["O", 0.521, 0.5085, 0.9628], ["O", 0.6501, 0.6073, 0.8212], ["O", 0.5333, 0.8977, 0.7451], ["O", 0.0093, 0.7394, 0.9092], ["O", 0.0365, 0.8996, 0.8014], ["O", 0.221, 0.1327, 0.6953], ["O", 0.0964, 0.3396, 0.753], ["O", 0.8414, 0.1673, 0.6446], ["O", 0.4966, 0.3149, 0.6925], ["O", 0.9441, 0.4023, 0.8172], ["O", 0.1862, 0.3208, 0.6443], ["O", 0.3284, 0.8213, 0.6895], ["O", 0.5151, 0.0212, 0.9648], ["Ta", 0.3787, 0.8159, 0.7692], ["O", 0.7528, 0.8782, 0.7653], ["O", 0.7525, 0.3222, 0.9083], ["O", 0.8161, 0.8484, 0.9185], ["O", 0.3189, 0.4376, 0.7015], ["Ta", 0.5737, 0.1963, 0.8787], ["O", 0.9872, 0.9631, 0.644], ["Ta", 0.6806, 0.3712, 0.6815], ["Ta", 0.6988, 0.8864, 0.7241], ["O", 0.938, 0.1329, 0.7959], ["O", 0.3977, 0.4145, 0.8512], ["O", 0.0109, 0.0075, 0.9657], ["O", 0.1521, 0.6986, 0.7976], ["Ta", 0.855, 0.1621, 0.6866], ["O", 0.0384, 0.2993, 0.6956], ["O", 0.004, 0.5243, 0.9638], ["O", 0.0933, 0.561, 0.7022], ["Ta", 0.6677, 0.1719, 0.9431], ["Ta", 0.2781, 0.2213, 0.9306], ["O", 0.6433, 0.808, 0.9637], ["O", 0.825, 0.6757, 0.644], ["O", 0.3241, 0.6819, 0.6442], ["Ta", 0.7403, 0.5763, 0.7423], ["O", 0.1958, 0.2817, 0.897], ["Ta", 0.0903, 0.5937, 0.8343], ["Ta", 0.9695, 0.8593, 0.9375], ["O", 0.2025, 0.3162, 0.9605], ["O", 0.7871, 0.5485, 0.7001], ["Ta", 0.5003, 0.8409, 0.6697], ["O", 0.1576, 0.0195, 0.9171], ["Ta", 0.8524, 0.5233, 0.8946], ["O", 0.6643, 0.3222, 0.9645], ["O", 0.0752, 0.0636, 0.7498], ["O", 0.0479, 0.8044, 0.69], ["Ta", 0.6271, 0.6646, 0.9338], ["Ta", 0.6505, 0.753, 0.798], ["Ta", 0.8936, 0.8188, 0.6743], ["O", 0.2777, 0.8318, 0.9118], ["Ta", 0.5484, 0.2092, 0.7792], ["O", 0.0476, 0.9301, 0.8621], ["Ta", 0.219, 0.0496, 0.7317], ["O", 0.4918, 0.6407, 0.9095], ["O", 0.2985, 0.6649, 0.9619], ["O", 0.9059, 0.6601, 0.7639], ["O", 0.5268, 0.2996, 0.8112], ["O", 0.654, 0.3989, 0.8658], ["O", 0.4231, 0.0021, 0.7862], ["O", 0.1719, 0.8352, 0.6402], ["O", 0.7616, 0.2707, 0.6977], ["O", 0.139, 0.8158, 0.9635], ["O", 0.3361, 0.1752, 0.6422], ["Al", 0.072, 0.7887, 0.7784], ["O", 0.818, 0.162, 0.9626], ["O", 0.8357, 0.101, 0.7318], ["O", 0.6807, 0.3456, 0.6411], ["O", 0.1979, 0.7739, 0.8551], ["O", 0.6814, 0.1606, 0.8503], ["O", 0.856, 0.972, 0.6891], ["O", 0.1857, 0.4981, 0.8481], ["O", 0.0201, 0.5384, 0.6441], ["O", 0.9269, 0.577, 0.8551], ["O", 0.5073, 0.9896, 0.6425], ["O", 0.7277, 0.5718, 0.9128], ["O", 0.3735, 0.0684, 0.868], ["Ta", 0.1537, 0.6684, 0.9372], ["Ta", 0.1474, 0.7022, 0.6712], ["O", 0.6385, 0.818, 0.6434], ["O", 0.8451, 0.7024, 0.9646], ["O", 0.4436, 0.2586, 0.9114], ["O", 0.7856, 0.7588, 0.7161], ["Ta", 0.1831, 0.4674, 0.7221], ["Al", 0.5612, 0.4385, 0.8375], ["Al", 0.976, 0.1537, 0.7579], ["O", 0.7836, 0.8985, 0.8253], ["O", 0.6408, 0.9995, 0.693], ["O", 0.6109, 0.6087, 0.7638], ["O", 0.9681, 0.1877, 0.8508], ["Ta", 0.2018, 0.3272, 0.8573], ["O", 0.18, 0.1817, 0.8293], ["O", 0.6633, 0.3763, 0.7521], ["O", 0.0355, 0.5282, 0.9076], ["O", 0.3862, 0.1759, 0.7505], ["O", 0.7081, 0.185, 0.7894], ["O", 0.541, 0.7394, 0.7004], ["O", 0.4804, 0.4702, 0.6449], ["O", 0.2014, 0.8706, 0.7495], ["O", 0.3331, 0.1589, 0.9654], ["O", 0.5739, 0.0675, 0.9078]]}, "definitions": "The barrier for holes is the channel's valence edge less the insulator's, and that for electrons is the insulator's conduction edge less the channel's. By our own rule, the glass's valence edge passes over one filled level for every 20 anions, which in oxides usually puts it 0.2 to 0.7 eV under the highest, and with nitrogen can put it further. Its conduction edge passes over up to as many empty levels that are spread over fewer than ten atoms.", "notes_on_the_results": {"known_limit": "Against 12 measured cases on GaN and SiC, ten of this method's conduction edges were within about 0.8 eV, as often high as low. MgO's was about 3 eV too low, and that of an oxide of Al and Ti 1.5 eV too high. So a change in the barrier for electrons between insulators was no better than predicting none. "}, "run_times": ["r²SCAN and HSE06 on the channel's crystal (8 atoms): 8 s on 16 vCPUs (Intel Xeon).", "melt, quench and vibrations of the glass with PET-MAD, 6 runs (102 atoms): 797 to 1,451 s each on 4 vCPUs (AMD EPYC, Intel Xeon).", "r²SCAN relaxation of the glass in the DFT code, 6 runs (102 atoms): 92 to 294 s each on 16 vCPUs (AMD EPYC).", "levels of the glass in the DFT code, once with HSE06 and twice with dielectric-dependent PBE0, 6 runs (102 atoms): 207 to 438 s each on 16 vCPUs (AMD EPYC, Intel Xeon).", "melt and quench of the insulator on the channel with PET-MAD, 10 runs (275 atoms): 552 to 1,570 s each on 16 vCPUs (AMD EPYC, Intel Xeon).", "r²SCAN relaxation of the stack in the DFT code, 10 runs (371 atoms): 209 to 370 s each on 16 vCPUs (AMD EPYC, Intel Xeon)."]}